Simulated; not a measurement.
{"formula": "Ba2AlGe2", "space_group": "Ibam", "property": "relaxed structure and formation energy", "method": {"name": "r²SCAN", "program": "dft", "known_error": "On alloys and other crystals with few anions or none in our tests, it missed measured formation enthalpies by 0.05 eV per atom and volumes by 1.5% on average. Its competing phases and elements may have used any of our builds. Put on one zero, their energies agreed within 0.13 meV per atom in nine of ten, but about one magnetic run in fifty ended in another state."}, "notes": ["A learned potential took the relaxation's first steps, and DFT finished it. No distortion of lower symmetry was looked for, except any that an order of spins or orbitals brings, so the crystal may be unstable against one.", "The hull is built from a list of measured and predicted phases of these elements, in the same method. Most of those were relaxed by a learned potential and then loosely by DFT, which in a few left the potential's cell as it was.", "The states at the Fermi level are averaged over about 0.1 eV.", "The formation energy is relative to bcc Ba, fcc Al and diamond Ge.", "Our list of phases has no other structure of this formula, so none was compared."], "values": {"formation_energy_eV_per_atom": -0.594, "energy_above_hull_meV_per_atom": 37, "cohesive_energy_eV_per_atom": 3.68, "band_gap_eV": 0.0, "states_at_fermi_level_per_eV_per_atom": 0.52, "unenhanced_sommerfeld_coefficient_mJ_per_K2_per_mol_of_atoms": 1.23, "density_g_per_cm3": 4.61, "volume_Å3_per_atom": 32.17, "magnetic_order": "none", "dimensions_of_bonding": 3, "is_polar": false, "nearest_neighbours_Å": {"Al–Ge": 2.59, "Ba–Al": 3.38}, "neighbours": {"Ba": "2 Al at 3.38 Å, 6 Ge at 3.38 to 3.66 Å and 2 Ba at 4.22 Å", "Al": "4 Ge at 2.59 Å, 2 Al at 3.24 Å and 4 Ba at 3.38 Å", "Ge": "2 Al at 2.59 Å (77° apart) and 6 Ba at 3.38 to 3.66 Å"}, "lowest_mixture_of_other_formulas": [{"formula": "BaAlGe", "space_group": "P6_3/mmc", "share_of_atoms": 0.6, "formation_energy_eV_per_atom": -0.574, "structure_is_by_analogy": true}, {"formula": "BaGe", "space_group": "Cmcm", "share_of_atoms": 0.4, "formation_energy_eV_per_atom": -0.719, "structure_is_from": "the Materials Project"}], "energy_above_that_mixture_meV_per_atom": 37}, "structure": {"cell": {"a": 7.139, "b": 13.903, "c": 6.483}, "sites": [["Ba", "8j", 0.1893, 0.3588, 0], ["Al", "4a", 0, 0, 0.25], ["Ge", "8j", 0.1973, 0.1045, 0]], "relaxed_in": "r²SCAN", "before_relaxation": {"source": "a calculated one from the Alexandria database", "space_group": "Ibam", "cell": {"a": 7.151, "b": 13.913, "c": 6.578}, "sites": [["Ba", "8j", 0.1909, 0.359, 0], ["Al", "4a", 0, 0, 0.25], ["Ge", "8j", 0.1985, 0.1049, 0]]}}, "notes_on_the_results": {"notes": ["The relaxed crystal is itself among the listed phases, one from Alexandria.", "No lower state came from starting with parallel or opposed spins."]}, "run_times": {"relaxation_and_ground_state": ["The learned potential PET-MAD, first guess at the structure, which DFT may not use (10 atoms): 13 s on 4 vCPUs (Intel Xeon).", "r²SCAN single point, 7 runs (10 atoms): from 12 s (120 k-points, light settings) to 28 s (120 k-points, spin-polarised, light settings) on 4 vCPUs (AMD EPYC), summing to 2.2 min.", "r²SCAN single point, 3 runs (spin-polarised, light settings): from 8 s (10 atoms, 120 k-points) to 12 s (20 atoms, 60 k-points) on 16 vCPUs (AMD EPYC), summing to 30 s.", "r²SCAN relaxation (10 atoms, 128 k-points, 5 steps): 11 s on 16 vCPUs (AMD EPYC).", "r²SCAN single point with band energies (10 atoms, 128 k-points, bands at 125 k-points): 11 s on 16 vCPUs (AMD EPYC).", "Together these used 23 vCPU-minutes."]}}